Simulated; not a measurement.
{"formula": "CoRhIr2", "space_group": "I-4m2", "property": "relaxed structure and formation energy", "method": {"name": "r²SCAN", "program": "dft", "known_error": "On magnetic metals in our tests, it missed measured formation enthalpies by 0.08 eV per atom and volumes by 2% on average. Its competing phases and elements may have used any of our builds. Put on one zero, their energies agreed within 0.13 meV per atom in nine of ten, but about one magnetic run in fifty ended in another state."}, "notes": ["A learned potential took the relaxation's first steps, and DFT finished it. No distortion of lower symmetry was looked for, except any that an order of spins or orbitals brings, so the crystal may be unstable against one.", "The values with spin–orbit coupling rest on a further run, with no atom moved and the spins started along c. All the others leave it out.", "The hull is built from a list of measured and predicted phases of these elements, in the same method. Most of those were relaxed by a learned potential and then loosely by DFT, which in a few left the potential's cell as it was.", "In our tests the cohesive energies of 22 transition metals missed by 0.4 eV per atom on average, and a compound carries its elements' errors in proportion.", "The states at the Fermi level are averaged over about 0.1 eV.", "A label such as Ir1 counts that element's sites, in the structure's order.", "The formation energy is relative to ferromagnetic fcc Co (lower in r²SCAN than its usual form), fcc Rh and fcc Ir.", "Our list of phases has no other structure of this formula, so none was compared.", "r²SCAN puts the magnetic metals Cr, Fe and Co too low in energy beside many of their compounds, so one that has been made can seem unstable, most of all where that element is among its competing phases. In our tests, the formation energies of CoSb, Co₂P, Zr₂Co, HfCo₂, FeGe, FeSi and Cr₃Si lay about 0.1 to 0.2 eV per atom above measured ones, but those of Pt's alloys with Cr or Fe (CrPt₃, FePt, FePt₃ and Fe₃Pt) lay about as far below.", "r²SCAN can give a metal moments that are too large, or that the real one lacks, and can choose the wrong order."], "caution": "Some of these results are doubtful; see the notes after them.", "values": {"formation_energy_eV_per_atom": 0.001, "energy_above_hull_meV_per_atom": 22, "cohesive_energy_eV_per_atom": 6.1, "band_gap_eV": 0.0, "states_at_fermi_level_per_eV_per_atom": 0.93, "unenhanced_sommerfeld_coefficient_mJ_per_K2_per_mol_of_atoms": 2.19, "density_g_per_cm3": 16.93, "volume_Å3_per_atom": 13.4, "magnetic_order": "antiferromagnetic", "kind_of_order_is_decided_in_this_method": false, "net_moment_μB_per_formula_unit": 0.0, "formation_energy_with_spin_orbit_eV_per_atom": -0.006, "band_gap_with_spin_orbit_eV": 0.0, "states_at_fermi_level_with_spin_orbit_per_eV_per_atom": 0.93, "dimensions_of_bonding": 3, "is_polar": false, "nearest_neighbours_Å": {"Co–Ir": 2.66, "Co–Rh": 2.66, "Rh–Ir": 2.66}, "neighbours": {"Co": "4 Rh at 2.66 Å and 8 Ir (4 at 2.66 and 4 at 2.67 Å) [cuboctahedron]", "Rh": "4 Co at 2.66 Å and 8 Ir (4 at 2.66 and 4 at 2.67 Å) [cuboctahedron]", "Ir1": "4 Rh at 2.66 Å, 4 Ir at 2.66 Å and 4 Co at 2.67 Å [cuboctahedron]", "Ir2": "4 Co at 2.66 Å, 4 Ir at 2.66 Å and 4 Rh at 2.67 Å [cuboctahedron]"}, "shortest_distances_of_other_pairs_Å": {"Co–Co": 3.78, "Rh–Rh": 3.78}, "lowest_mixture_of_other_formulas": [{"formula": "RhIr2", "space_group": "Immm", "share_of_atoms": 0.75, "formation_energy_eV_per_atom": -0.027, "structure_is_from": "Alexandria"}, {"formula": "Co", "share_of_atoms": 0.25}], "energy_above_that_mixture_meV_per_atom": 22}, "structure": {"cell": {"a": 3.782, "c": 7.491}, "sites": [["Co", "2a", 0, 0, 0], ["Rh", "2c", 0, 0.5, 0.25], ["Ir", "2b", 0, 0, 0.5], ["Ir", "2d", 0, 0.5, 0.75]], "relaxed_in": "r²SCAN", "before_relaxation": {"source": "a calculated one from the Alexandria database", "space_group": "I-4m2", "cell": {"a": 3.787, "c": 7.59}, "sites": [["Co", "2a", 0, 0, 0], ["Rh", "2c", 0, 0.5, 0.25], ["Ir", "2b", 0, 0, 0.5], ["Ir", "2d", 0, 0.5, 0.75]]}}, "notes_on_the_results": {"notes": ["The magnetic order is undecided, since the lowest states are too close to rank with confidence.", "In its magnetic order, a distortion shifts atoms by up to 0.02 Å, which is averaged out in the structure that is given."]}, "run_times": {"relaxation_and_ground_state": ["The learned potential PET-OMat, first guess at the structure, which DFT may not use (4 atoms): 9 s on 4 vCPUs (AMD EPYC).", "r²SCAN single point, 10 runs: from 7 s (4 atoms, 600 k-points, light settings) to 35 s (16 atoms, 147 k-points, spin-polarised, light settings) on 4 vCPUs (AMD EPYC), summing to 2.9 min.", "r²SCAN single point, 5 runs (spin-polarised): from 24 s (16 atoms, 256 k-points, light settings) to 2.1 min (16 atoms, 1,200 k-points) on 16 vCPUs (AMD EPYC), summing to 4.5 min.", "r²SCAN relaxation (4 atoms, 800 k-points, spin-polarised, 7 steps): 33 s on 4 vCPUs (AMD EPYC).", "r²SCAN relaxation, 4 runs (spin-polarised): from 22 s (8 atoms, 400 k-points, 6 steps) to 43 s (16 atoms, 200 k-points, 5 steps) on 16 vCPUs (AMD EPYC), summing to 1.9 min.", "r²SCAN single point with band energies (16 atoms, 1,200 k-points, bands at 333 k-points, spin-polarised): 4.2 min on 16 vCPUs (AMD EPYC).", "r²SCAN single point with density of states (16 atoms, 96 k-points, 768-point k-mesh for the density of states, spin-polarised): 57 s on 16 vCPUs (AMD EPYC).", "r²SCAN+SOC single point with density of states (16 atoms, 96 k-points, 768-point k-mesh for the density of states): 4.8 min on 16 vCPUs (AMD EPYC).", "Together these used 4.6 vCPU-hours."]}}